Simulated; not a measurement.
{"material": "amorphous Nb₄₇Ti₃₄Te₁₉ oxide", "family": "optical oxide films and glasses", "design": {"base": "Nb", "second": "Ti", "second_percent": 34, "third": "Te", "third_percent": 19, "fourth": null, "fourth_percent": 0}, "nominal_atomic_percent": {"Nb": 14.53, "O": 69.09, "Te": 5.87, "Ti": 10.51}, "method": "One cell of this glass, which learned potentials quenched from the melt and DFT then relaxed. One cell's values scatter about the glass's. Springs kept the hot anions from pairing. So fast a quench leaves more disorder than a real glass has, and the composition may really crystallise or unmix. VASP then calculated the cells in r²SCAN+rVV10 at one k-point, without spin. A cell counts as relaxed if no force is over 0.15 eV/Å. A learned potential proposes how the ions follow a strain or a field, and directions in which it slides are pinned. That can leave one cell's modulus a fifth too high. The moduli are Voigt's averages, an upper bound. Neighbours are counted within 1.32 times the cation's usual distance to its three nearest anions, and their means are over the cations. The mean bond length averages each kind of bond's median. The formation energy is from the elements' crystals and molecules, whose runs had their own cutoff and k-meshes, with no correction. The electrons' responses are plain r²SCAN's. The spectrum is of independent electrons on a finer mesh, with the empty bands raised by HSE06's shift. Tauc's line is fitted where α is 30,000 to 200,000 per cm, and no gap is given where it ends well below the cells' lowest transitions. The index is at 633 nm, from ε∞ in a finite field, with that spectrum's dispersion.", "check_against_measurements": {"summary": "Against measurements on dense films and bulk glasses of oxides and oxynitrides, this method's mean error, and its root-mean-square error in a change, were: density 1% low and 5% (45 cases); Young's modulus 18% low and 21% (29 cases); index 1% high and 3% (34 cases); dielectric constant κ 3% low and 37% (76 cases); Tauc gap 13% low and 23% (31 cases, and 1 with no value). Over amorphous materials of all sorts, they were 1% high and 2% for 50 bond lengths, and 1% high and 13% for 53 coordination numbers. No formation energy or thermal conductivity was compared.", "properties": {"density": {"bar": "met", "least_change_taken_as_resolved": "12%"}, "Young's modulus": {"bar": "missed, with an error in a change of 21% (23% among films), against a bar of 11% and 64% for predicting no change", "least_change_taken_as_resolved": "26%"}, "refractive index": {"bar": "missed, with an error in a change of 4.1% among films, against a bar of 3.5% and 19% for predicting no change", "least_change_taken_as_resolved": "7%"}, "dielectric constant κ": {"bar": "missed, with an error in a change of 37% (45% among films), against a bar of 15% and 90% for predicting no change", "least_change_taken_as_resolved": "57%"}, "Tauc gap": {"bar": "missed, with an error in a change of 23%, against a bar of 9% and 39% for predicting no change", "least_change_taken_as_resolved": "26%"}, "mean bond length": {"bar": "missed, with an error in a change of 2.7% among films, against a bar of 2% and 22% for predicting no change", "least_change_taken_as_resolved": "4%"}, "mean coordination number": {"bar": "missed, with an error in a change of 13% (15% among films), against a bar of 10% and 69% for predicting no change", "least_change_taken_as_resolved": "17%"}}}, "atoms_in_the_cell": {"Nb": 14, "O": 67, "Te": 6, "Ti": 10}, "density_g_per_cm3": 4.547, "youngs_modulus_gpa": 91.57, "mean_coordination": 5.433, "mean_bond_length_angstrom": 1.96, "formation_energy_ev_per_atom": -2.665, "static_dielectric_constant": 27.016, "refractive_index": 2.262, "tauc_gap_ev": 3.977, "bulk_modulus_gpa": 69.421, "shear_modulus_gpa": 35.765, "electronic_dielectric_constant": 4.826, "hse06_gap_between_levels_at_gamma_ev": 4.142, "failures": [], "structure_from_the_learned_potential": {"cubic_cell_side_angstrom": 10.973, "positions_angstrom": {"Nb": [[10.653, 0.71, 2.853], [10.752, 1.266, 6.652], [1.955, 8.089, 8.206], [2.444, 9.999, 5.338], [0.192, 3.701, 1.453], [9.056, 5.714, 10.923], [0.658, 1.122, 10.106], [7.525, 3.128, 6.403], [1.926, 5.689, 10.21], [4.643, 5.365, 7.398], [6.702, 0.872, 8.58], [3.166, 1.833, 2.809], [6.025, 2.256, 1.455], [3.86, 4.664, 1.539]], "O": [[5.779, 5.856, 9.09], [9.286, 4.379, 1.422], [7.922, 2.885, 4.623], [1.723, 4.329, 8.995], [3.442, 8.732, 3.955], [9.152, 10.626, 2.634], [7.481, 7.895, 9.596], [7.082, 1.177, 6.597], [5.492, 4.398, 0.523], [3.055, 6.479, 8.505], [1.542, 6.837, 3.974], [3.136, 4.629, 6.577], [3.281, 3.613, 3.289], [10.249, 7.579, 2.559], [10.236, 0.754, 0.671], [10.042, 2.552, 2.749], [8.591, 7.885, 7.065], [3.584, 6.071, 0.131], [0.713, 9.348, 4.943], [6.499, 0.118, 1.373], [8.243, 6.903, 1.057], [2.097, 4.34, 0.882], [0.534, 4.732, 2.963], [4.961, 0.387, 8.903], [4.456, 3.869, 8.721], [8.812, 9.4, 0.521], [4.002, 6.17, 2.742], [0.917, 10.222, 2.51], [1.05, 2.635, 6.851], [8.925, 5.286, 3.852], [6.893, 10.021, 7.641], [6.307, 9.022, 5.445], [7.154, 0.148, 4.194], [2.617, 9.663, 8.75], [0.08, 5.375, 0.177], [0.09, 8.386, 7.643], [5.143, 1.43, 3.026], [3.664, 1.877, 7.019], [1.265, 7.441, 9.961], [7.81, 4.638, 10.127], [1.332, 10.421, 10.818], [10.825, 0.976, 4.712], [8.001, 0.409, 9.852], [0.204, 2.835, 10.636], [6.077, 2.138, 10.483], [4.001, 2.595, 1.164], [10.2, 6.806, 5.399], [10.696, 0.71, 8.617], [7.954, 2.073, 1.533], [1.341, 1.936, 2.07], [8.805, 8.969, 4.68], [2.518, 8.126, 6.358], [8.597, 4.834, 6.64], [5.982, 4.34, 6.403], [2.292, 1.56, 9.157], [9.743, 6.69, 9.368], [6.517, 3.749, 2.624], [4.113, 10.143, 6.55], [9.351, 2.372, 6.871], [3.453, 10.93, 1.6], [5.166, 7.057, 6.725], [4.962, 8.536, 8.924], [2.835, 0.543, 4.233], [6.993, 2.828, 8.359], [6.955, 8.725, 2.598], [9.516, 10.487, 6.541], [1.666, 0.036, 6.733]], "Te": [[3.338, 6.898, 4.442], [2.21, 9.599, 1.287], [5.881, 10.294, 3.043], [5.765, 7.431, 10.166], [9.229, 8.403, 8.787], [8.325, 6.296, 5.502]], "Ti": [[7.671, 10.243, 5.731], [5.434, 8.932, 7.049], [6.059, 3.879, 9.755], [2.57, 3.214, 7.695], [8.491, 0.265, 0.675], [8.294, 3.56, 2.915], [10.19, 8.852, 5.836], [10.801, 6.278, 3.623], [8.708, 8.566, 2.092], [3.331, 0.412, 7.979]]}}, "structure_relaxed_by_dft": {"cubic_cell_side_angstrom": 10.972, "positions_angstrom": {"Nb": [[10.717, 0.684, 2.814], [10.805, 1.294, 6.588], [2.037, 8.107, 8.217], [2.46, 10.009, 5.316], [0.182, 3.668, 1.384], [8.959, 5.78, 10.891], [0.566, 1.179, 10.056], [7.508, 3.119, 6.353], [1.747, 5.783, 10.235], [4.68, 5.392, 7.36], [6.717, 0.888, 8.584], [3.149, 1.866, 2.788], [6.019, 2.063, 1.551], [3.734, 4.754, 1.52]], "O": [[5.836, 5.846, 8.98], [9.241, 4.29, 1.304], [7.745, 2.999, 4.549], [1.675, 4.416, 8.979], [3.4, 8.718, 3.943], [9.214, 10.607, 2.686], [7.723, 7.369, 9.941], [7.097, 1.188, 6.575], [5.209, 4.752, 0.35], [3.089, 6.577, 8.645], [1.598, 6.681, 4.168], [3.102, 4.722, 6.596], [3.142, 3.633, 3.272], [10.41, 7.676, 2.694], [10.227, 0.728, 0.655], [10.067, 2.563, 2.76], [8.553, 7.874, 7.067], [3.177, 6.314, 0.396], [0.722, 9.335, 4.909], [6.481, 0.004, 1.467], [8.408, 6.805, 1.359], [2.061, 4.204, 0.711], [0.562, 4.807, 2.789], [4.978, 0.438, 8.864], [4.381, 3.909, 8.693], [8.772, 9.314, 0.637], [4.051, 6.156, 2.826], [0.989, 10.219, 2.424], [1.052, 2.671, 6.846], [9.018, 5.255, 3.827], [6.975, 10.069, 7.626], [6.309, 9.055, 5.474], [7.171, 0.134, 4.188], [2.858, 9.598, 8.791], [10.971, 5.465, 0.213], [0.081, 8.36, 7.585], [5.078, 1.401, 3.121], [3.639, 1.928, 7.018], [1.088, 7.548, 9.886], [7.689, 4.603, 10.263], [1.343, 10.486, 10.723], [10.935, 0.985, 4.67], [7.937, 0.411, 9.932], [0.055, 2.89, 10.521], [6.02, 2.207, 10.584], [4.093, 2.694, 1.233], [10.189, 6.775, 5.431], [10.636, 0.733, 8.553], [7.973, 1.91, 1.631], [1.318, 1.938, 1.965], [8.784, 8.899, 4.621], [2.524, 8.141, 6.367], [8.605, 4.796, 6.606], [5.962, 4.402, 6.366], [2.245, 1.594, 9.146], [9.804, 6.416, 9.174], [6.534, 3.716, 2.357], [4.118, 10.194, 6.507], [9.344, 2.351, 6.704], [3.458, 0.071, 1.505], [5.115, 7.158, 6.793], [5.408, 8.6, 9.022], [2.774, 0.536, 4.199], [6.911, 2.841, 8.341], [6.938, 8.634, 2.681], [9.541, 10.467, 6.451], [1.672, 0.021, 6.773]], "Te": [[3.396, 6.897, 4.499], [2.269, 9.679, 1.153], [5.899, 10.164, 3.151], [5.861, 7.288, 10.216], [9.414, 8.196, 8.719], [8.342, 6.226, 5.436]], "Ti": [[7.702, 10.276, 5.758], [5.447, 8.997, 7.092], [5.977, 3.891, 9.797], [2.562, 3.314, 7.732], [8.486, 0.163, 0.725], [8.332, 3.503, 2.786], [10.194, 8.826, 5.76], [10.861, 6.265, 3.648], [8.748, 8.49, 2.244], [3.288, 0.481, 7.971]]}}, "run_times": ["melt and quench on the learned potential PET-MAD-S 1.6 (with VASP's single points, to correct its pressure), 6 runs (97 to 104 atoms): 7,388 to 17,215 s each on 4 vCPUs (AMD EPYC).", "r²SCAN+rVV10 relaxation in VASP, 6 runs (97 to 104 atoms): 583 to 4,071 s each on 16 vCPUs (AMD EPYC, Intel Xeon).", "r²SCAN response to a field in VASP, 4 runs (97 to 104 atoms): 2,131 to 4,624 s each on 16 vCPUs (AMD EPYC).", "r²SCAN+rVV10 force constants in VASP, 4 runs (97 to 104 atoms): 590 to 1,113 s each on 16 vCPUs (AMD EPYC, Intel Xeon).", "r²SCAN+rVV10 elastic constants in VASP, 6 runs (97 to 104 atoms): 999 to 2,283 s each on 16 vCPUs (AMD EPYC, Intel Xeon).", "HSE06 levels in VASP, 4 runs (97 to 104 atoms): 228 to 424 s each on 16 vCPUs (AMD EPYC, Intel Xeon).", "r²SCAN optical spectrum in VASP, 4 runs (97 to 104 atoms): 724 to 1,041 s each on 16 vCPUs (AMD EPYC, Intel Xeon).", "r²SCAN response to a field in VASP (again, by damped steps, as the Born charges had missed their sum rule) (100 atoms): 7,016 s on 16 vCPUs (AMD EPYC)."]}